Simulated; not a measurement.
{"material": "amorphous Ta₀.₆Nb₀.₄O₁.₅₂N₀.₆₅ on GaN", "family": "amorphous insulators on GaN and silicon carbide", "design": {"channel": "GaN", "host": "Ta", "guest": "Nb", "share": 0.4, "nitrogen": 0.3}, "what": "one cell of amorphous Ta₀.₆Nb₀.₄O₁.₅₂N₀.₆₅", "formula": "Nb12Ta18N20O45", "method": "Quenched from the melt with the learned potential PET-MAD, which also gave the vibrations, and relaxed with its cell in r²SCAN (our DFT code). The gap with vibrations is from one snapshot, so its difference from the gap at rest is noisy. A gap is at Γ. It passes over one filled level for every 20 anions, and up to as many empty ones that are spread over fewer than ten atoms. The optical permittivity is from r²SCAN in VASP.", "check_against_measurements": {"summary": "Barriers for holes were compared with 18 photoemission values from three groups, mostly of simple oxides on GaN. A change of insulator within one group's values was 0.63 eV off, against 1.03 eV for predicting no change, but among the metal oxides alone it was hardly better than predicting no change. Barriers for electrons failed the same check (1.6 eV off, no better than no change), and oxynitrides, the interface's own dipole and the other properties are unchecked.", "properties": {"barrier for holes": {"bar": "missed, with an error in a change of 0.63 eV, where 0.5 was allowed and predicting no change gives 1.03", "least_change_taken_as_resolved": "0.65 eV"}}, "failed": {"barrier for electrons": "an error in a change of 1.63 eV, against a bar of 0.50 and 1.60 for predicting no change"}}, "known_limit": "Against 12 measured cases on GaN and SiC, ten of this method's conduction edges were within about 0.8 eV, as often high as low. MgO's was about 3 eV too low, and that of an oxide of Al and Ti 1.5 eV too high. So a change in the barrier for electrons between insulators was no better than predicting none.", "caveats": ["By our own rule, a cell is partly crystallised if its cations' strongest Bragg peak is over half a perfect crystal's. Glassy ones have 0.15 to 0.4 of it, and some lie between.", "The hybrid's gaps of these glasses can miss those of real films by about 2 eV either way. Silica's is 9.9 eV against a measured 8.9 (Afanas'ev and Stesmans, 2000), and MgO's barriers on GaN are 2.3 eV for holes and 0.1 for electrons, against a measured 1.2 and 2.8 (Supardan and colleagues, 2019)."], "quench_ps": 13.8, "partly_crystallised": false, "density_g_cm3": 6.305, "optical_permittivity_zz": 5.209, "gap_ev": {"r2scan": 2.485, "hse06": 3.258, "dielectric_dependent_pbe0": 3.574, "dielectric_dependent_pbe0_with_vibrations": 3.727}, "cations": {"Nb": {"anions_around": 5.333, "median_bond_angstrom": 1.974}, "Ta": {"anions_around": 5.5, "median_bond_angstrom": 1.984}}, "largest_force_left_ev_angstrom": 0.052, "structure_from_learned_potential": {"lattice_angstrom": [[11.359, 0.0, 0.0], [0.0, 11.359, 0.0], [0.0, 0.0, 11.359]], "sites_fractional": [["N", 0.6424, 0.3407, 0.5476], ["Ta", 0.1871, 0.9213, 0.1108], ["O", 0.384, 0.332, 0.5188], ["O", 0.1176, 0.1963, 0.2927], ["Ta", 0.9104, 0.5693, 0.415], ["Ta", 0.4869, 0.0065, 0.1986], ["N", 0.9032, 0.2832, 0.1539], ["N", 0.0855, 0.5908, 0.4451], ["O", 0.3799, 0.4816, 0.7978], ["O", 0.299, 0.0604, 0.1575], ["Nb", 0.1978, 0.6707, 0.3398], ["N", 0.6244, 0.434, 0.79], ["Ta", 0.8214, 0.0684, 0.6461], ["O", 0.2842, 0.3473, 0.1947], ["O", 0.8409, 0.67, 0.3033], ["Nb", 0.9679, 0.7261, 0.1523], ["Nb", 0.5634, 0.5372, 0.2431], ["N", 0.2781, 0.1242, 0.4219], ["Ta", 0.7671, 0.322, 0.8245], ["N", 0.6038, 0.9582, 0.8343], ["O", 0.503, 0.129, 0.5105], ["Nb", 0.4894, 0.3495, 0.8544], ["O", 0.4438, 0.5548, 0.1418], ["O", 0.9485, 0.5652, 0.112], ["O", 0.0426, 0.7483, 0.2882], ["O", 0.3207, 0.0169, 0.6463], ["N", 0.7334, 0.836, 0.4578], ["O", 0.1608, 0.0857, 0.8226], ["O", 0.3837, 0.8281, 0.7967], ["N", 0.2535, 0.5504, 0.6118], ["Nb", 0.3954, 0.5111, 0.5133], ["N", 0.5245, 0.5678, 0.5894], ["N", 0.0578, 0.0171, 0.1079], ["O", 0.4303, 0.9427, 0.383], ["N", 0.8747, 0.0741, 0.294], ["O", 0.5414, 0.7279, 0.9151], ["O", 0.7999, 0.071, 0.0145], ["O", 0.4271, 0.8613, 0.117], ["O", 0.1903, 0.4624, 0.9597], ["Ta", 0.8944, 0.0158, 0.142], ["Nb", 0.2191, 0.5017, 0.7845], ["Nb", 0.137, 0.6834, 0.6024], ["N", 0.5114, 0.4357, 0.3615], ["O", 0.7009, 0.723, 0.721], ["N", 0.2323, 0.7798, 0.4984], ["Ta", 0.2483, 0.9423, 0.776], ["O", 0.9683, 0.7369, 0.5797], ["Ta", 0.8655, 0.2393, 0.3142], ["Ta", 0.2604, 0.9259, 0.4168], ["O", 0.8249, 0.3981, 0.6936], ["O", 0.9464, 0.2479, 0.845], ["O", 0.1446, 0.8485, 0.708], ["O", 0.4133, 0.3817, 0.9982], ["O", 0.0959, 0.9862, 0.4586], ["O", 0.1194, 0.6339, 0.7709], ["Ta", 0.2838, 0.1932, 0.2593], ["Nb", 0.6708, 0.4823, 0.6284], ["O", 0.689, 0.465, 0.1644], ["N", 0.6263, 0.9512, 0.2793], ["O", 0.8203, 0.4152, 0.9558], ["Nb", 0.5653, 0.283, 0.4196], ["O", 0.2648, 0.9102, 0.954], ["O", 0.8372, 0.9116, 0.679], ["O", 0.6068, 0.697, 0.2723], ["O", 0.1403, 0.36, 0.7542], ["Nb", 0.3615, 0.1809, 0.5912], ["O", 0.2057, 0.5783, 0.1992], ["N", 0.7951, 0.5853, 0.5378], ["O", 0.1818, 0.2075, 0.6012], ["O", 0.7184, 0.0707, 0.5187], ["N", 0.5386, 0.879, 0.5998], ["O", 0.4598, 0.1663, 0.272], ["Ta", 0.399, 0.7794, 0.9716], ["N", 0.2284, 0.8552, 0.2707], ["Ta", 0.5859, 0.9645, 0.472], ["N", 0.7553, 0.1484, 0.7728], ["Ta", 0.5633, 0.8215, 0.7586], ["O", 0.9809, 0.1261, 0.6338], ["O", 0.4112, 0.2376, 0.7421], ["O", 0.3129, 0.6486, 0.9933], ["O", 0.5568, 0.0587, 0.0641], ["Ta", 0.2941, 0.4811, 0.0832], ["Ta", 0.7244, 0.8131, 0.2909], ["Ta", 0.0721, 0.2088, 0.7559], ["Nb", 0.8474, 0.4295, 0.1151], ["N", 0.8437, 0.8481, 0.1549], ["Nb", 0.6621, 0.0875, 0.9222], ["O", 0.6978, 0.2503, 0.326], ["O", 0.9652, 0.2521, 0.4499], ["O", 0.352, 0.6109, 0.3845], ["O", 0.8772, 0.4352, 0.3307], ["Ta", 0.8047, 0.7577, 0.5933], ["O", 0.092, 0.7831, 0.0609], ["Ta", 0.1013, 0.1483, 0.4592], ["N", 0.613, 0.2487, 0.9197]]}, "structure_after_r2scan": {"lattice_angstrom": [[11.256, 0.186, 0.362], [0.186, 11.17, 0.188], [0.362, 0.188, 11.271]], "sites_fractional": [["N", 0.6555, 0.353, 0.5421], ["Ta", 0.196, 0.916, 0.1169], ["O", 0.3837, 0.3485, 0.5435], ["O", 0.0957, 0.2088, 0.3107], ["Ta", 0.9351, 0.5687, 0.4123], ["Ta", 0.4828, 0.9919, 0.1829], ["N", 0.9296, 0.3785, 0.164], ["N", 0.0965, 0.5934, 0.4854], ["O", 0.3545, 0.4236, 0.7956], ["O", 0.2904, 0.0546, 0.1656], ["Nb", 0.199, 0.6752, 0.3614], ["N", 0.6158, 0.4337, 0.7882], ["Ta", 0.8215, 0.1032, 0.5971], ["O", 0.2879, 0.3518, 0.2133], ["O", 0.8428, 0.6193, 0.2585], ["Nb", 0.9742, 0.7149, 0.1488], ["Nb", 0.5283, 0.5543, 0.2491], ["N", 0.2718, 0.1338, 0.4275], ["Ta", 0.7631, 0.3221, 0.8256], ["N", 0.5777, 0.9628, 0.8064], ["O", 0.499, 0.1359, 0.4946], ["Nb", 0.4906, 0.3445, 0.8627], ["O", 0.4218, 0.6104, 0.1213], ["O", 0.9273, 0.6133, 0.0331], ["O", 0.0256, 0.6989, 0.3102], ["O", 0.3197, 0.0103, 0.642], ["N", 0.7579, 0.8478, 0.4336], ["O", 0.1659, 0.0822, 0.8349], ["O", 0.3809, 0.8032, 0.792], ["N", 0.2655, 0.5745, 0.6589], ["Nb", 0.3897, 0.5245, 0.5443], ["N", 0.5289, 0.5778, 0.5953], ["N", 0.0678, 0.0097, 0.0764], ["O", 0.4267, 0.9419, 0.3811], ["N", 0.8667, 0.1209, 0.2017], ["O", 0.5449, 0.7253, 0.9187], ["O", 0.811, 0.0153, 0.9537], ["O", 0.4067, 0.8487, 0.1242], ["O", 0.1754, 0.4403, 0.9985], ["Ta", 0.8995, 0.0057, 0.0926], ["Nb", 0.2037, 0.5042, 0.8279], ["Nb", 0.1302, 0.6885, 0.6316], ["N", 0.5171, 0.4124, 0.339], ["O", 0.7079, 0.7258, 0.7274], ["N", 0.2397, 0.7785, 0.5137], ["Ta", 0.2542, 0.9352, 0.7822], ["O", 0.9625, 0.7494, 0.6119], ["Ta", 0.9083, 0.2552, 0.2856], ["Ta", 0.2583, 0.9266, 0.4307], ["O", 0.829, 0.41, 0.6952], ["O", 0.9281, 0.2317, 0.8649], ["O", 0.1416, 0.846, 0.7315], ["O", 0.4298, 0.4009, 0.0147], ["O", 0.0967, 0.9925, 0.4908], ["O", 0.0855, 0.6217, 0.7919], ["Ta", 0.2851, 0.1912, 0.2664], ["Nb", 0.6816, 0.4912, 0.6225], ["O", 0.6605, 0.5129, 0.1496], ["N", 0.6202, 0.9252, 0.2644], ["O", 0.8, 0.4124, 0.9582], ["Nb", 0.5987, 0.281, 0.4146], ["O", 0.2789, 0.8942, 0.9589], ["O", 0.8318, 0.9438, 0.6341], ["O", 0.6054, 0.6756, 0.3207], ["O", 0.1181, 0.369, 0.7875], ["Nb", 0.3655, 0.1886, 0.602], ["O", 0.2099, 0.5773, 0.22], ["N", 0.8027, 0.6044, 0.5239], ["O", 0.1842, 0.2217, 0.6183], ["O", 0.7056, 0.0892, 0.4782], ["N", 0.562, 0.8673, 0.5811], ["O", 0.4569, 0.1546, 0.2475], ["Ta", 0.3962, 0.743, 0.9849], ["N", 0.2076, 0.8537, 0.2932], ["Ta", 0.5889, 0.9676, 0.4494], ["N", 0.749, 0.1609, 0.7401], ["Ta", 0.5533, 0.8156, 0.7465], ["O", 0.987, 0.1467, 0.6488], ["O", 0.4286, 0.2117, 0.745], ["O", 0.2951, 0.6174, 0.947], ["O", 0.5649, 0.0287, 0.0451], ["Ta", 0.2921, 0.483, 0.0952], ["Ta", 0.7284, 0.7911, 0.2881], ["Ta", 0.069, 0.2105, 0.7777], ["Nb", 0.8281, 0.4861, 0.0975], ["N", 0.861, 0.845, 0.1621], ["Nb", 0.6666, 0.0701, 0.8866], ["O", 0.7395, 0.2876, 0.3193], ["O", 0.9206, 0.1791, 0.4553], ["O", 0.3632, 0.6017, 0.3875], ["O", 0.9432, 0.4101, 0.3962], ["Ta", 0.8034, 0.7735, 0.5911], ["O", 0.1252, 0.7618, 0.0905], ["Ta", 0.0945, 0.1556, 0.4867], ["N", 0.6159, 0.233, 0.92]]}, "run_times": ["r²SCAN and HSE06 on the channel's crystal in our DFT code (4 atoms): 11 s on 16 vCPUs (Intel Xeon).", "melt, quench and vibrations of the glass with PET-MAD, 6 runs (95 atoms): 1,783 to 2,959 s each on 4 vCPUs (AMD EPYC).", "r²SCAN relaxation of the glass in our DFT code, 6 runs (95 atoms): 259 to 1,347 s each on 16 vCPUs (Intel Xeon).", "levels of the glass in our DFT code, once with HSE06 and twice with dielectric-dependent PBE0, 6 runs (95 atoms): 275 to 413 s each on 16 vCPUs (Intel Xeon).", "melt and quench of the insulator on the channel with PET-MAD, 10 runs (287 atoms): 957 to 2,280 s each on 16 vCPUs (AMD EPYC, Intel Xeon).", "r²SCAN relaxation of the stack in our DFT code, 10 runs (377 atoms): 342 to 1,362 s each on 16 vCPUs (Intel Xeon)."]}